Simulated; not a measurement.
{"material": "A free film of non-polar orthorhombic (Pbcn) ZrO2 with (101) faces, 8 layers of cations thick, at its crystal's own lattice, with 3 × (H2O taken up) on each face of the cell", "series": ["A free film of non-polar orthorhombic (Pbcn) ZrO2 with (101) faces, 8 layers of cations thick, at its crystal's own lattice, with both faces ended alike. What changes is the ending.", "A free film of ZrO2 with faces that come from the fluorite cube's {110}, 8 layers of cations thick, at its crystal's own lattice, with 3 × (H2O taken up) on each face of the cell. What changes is the phase and its face.", "A free film of a compound in the phase non-polar orthorhombic (Pbcn) with (101) faces, 8 layers of cations thick, at its crystal's own lattice, with 3 × (H2O taken up) on each face of the cell. What changes is the compound.", "A free film of non-polar orthorhombic (Pbcn) ZrO2 with (101) faces, 8 layers of cations thick, at its crystal's own lattice, with n × (H2O taken up) on each face of the cell. What changes is the number n."], "method": "Plane-wave PAW DFT in VASP 6.6.1, with static nuclei and a 600 eV cutoff, on a neutral periodic film of Zr16O38H12 with 14 Å of vacuum and a dipole correction. It was cut from the crystal's r²SCAN+rVV10 structure (indexed on a cell of 5.029, 5.615 and 5.183 Å at 90.0°, 90.0° and 90.0°), with a face of 5.615 × 7.222 Å at 90.0°. Energies are on a 2×1 k-mesh that is shifted off Γ. Levels are on a 2×2 one with Γ, which can miss a band's edge, and so are HSE06's energies, as differences from r²SCAN+rVV10's. One-shot HSE06 is HSE06's energy and levels on r²SCAN+rVV10's orbitals, without self-consistency. There is no vibrational energy, substrate or electrode. The learned potential PET-MAD, with an electrostatic term of ours, relaxed 1773 arrangements of a face on 2 cuts of the crystal, with the inside held, and then 80 whole films. It also relaxed 15 starts made from the forms that like films take at another thickness or strain, in a smaller cell or in a like compound. With steps from PET-MAD, r²SCAN+rVV10 relaxed 4 structures, and this is the lowest that keeps the phase. The others ended +0.03, +0.13 and +0.16 eV from it. No larger cell was searched, and no other phase unless this film or a like one fell into it. Every atom was free, with no symmetry. The other functionals' values are single points on that structure and on its crystal's. By our own marks, a film keeps its phase if at most a twentieth of its middle layers' bonds break, as few are new, and as vectors they lie within 0.35 Å of the crystal's on average. A bond that moves by over 1.2 Å counts as broken.", "known_errors": ["r²SCAN+rVV10's adsorption energies of water, with no vibrations, against 10 heats measured on oxides' powders: 39% off on average (our mark is 25%), and 10 are too large in size; the changes between them are 59% off (mark 50%), and 26 of 33 go the right way. This missed our marks.", "r²SCAN+rVV10's adsorption energies of water and ammonia, with no vibrations, against 6 from thermal desorption off single faces of TiO2 and MgO: 24% off on average (our mark is 25%), and 5 are too large in size; the changes between them are 40% off (mark 50%), and 6 of 6 go the right way. This met our marks.", "r²SCAN+rVV10's surface energies with water, against 7 measured on powders: 62% off on average (our mark is 25%), and 0 are too large in size; the changes between them are 92% off (mark 50%), and 13 of 17 go the right way. This missed our marks.", "The crystals' ionisation energies in HSE06, one-shot or self-consistent, against 9 from photoemission on oxides and GaN: 7% off on average (our mark is 10%), and 3 are too large in size; the changes between them are 71% off (mark 50%), and 24 of 27 go the right way. This missed our marks.", "A search with twice the effort, from another seed, found a lower form, by over 0.02 J/m², in 3 of 34 films with an ending or moved ions that keep their phase. The largest gain was 0.09 J/m², or 8% of their mean surface energy.", "The records give the forms so found, but a film with no such start may have missed as much.", "With hydrogen on the faces, the levels depend on which of several nearly tied arrangements is lowest. In 33 of our first 94 watered films with several forms, those within 0.1 eV of each other differed by over 0.5 eV in the vacuum's step, and by up to 1.9 eV, or 30% of an ionisation energy.", "In PBEsol, Quantum ESPRESSO's energies for each area differ from VASP's by 1.1% on average, in 82 of our bare films.", "On average over the 319 of our bare ZrO2 films that had both, one-shot HSE06 differs from self-consistent HSE06 by 0.2% in the energy for each area, +0.05 eV (+0.6%) in the ionisation energy and +0.12 eV (+2.4%) in the gap."], "doubts": ["Some of these results are doubtful; see the notes after them."], "thickness_at_the_crystal's_density_nm": 1.44, "r²SCAN+rVV10_phase": "Of the 66 bonds that its middle has as cut, it has broken 0, and it has made 2 new. As vectors they lie 0.22 Å from the crystal's. The coordination there is 5.6. So it keeps its phase.", "energies": {"about": "The film's energy over that of its crystal and the gases, for the area of its two faces, so it's their mean. The cell takes up 6 H2O, as free molecules at 0 K.", "surface_energy_J_per_m2": {"r²SCAN+rVV10": -0.137, "r²SCAN": -0.164, "PBEsol": -0.225, "LDA": -0.489, "one-shot HSE06": -0.017}, "the_compound's_usual_phase": "monoclinic (P2₁/c)", "the_film's_energy_over_that_phase's_crystal_and_the_gases_meV_per_cation": {"r²SCAN+rVV10": 99.2, "r²SCAN": 73.9, "PBEsol": 88.5, "LDA": 43.4, "one-shot HSE06": 103.1}, "its_own_crystal's_part_of_that_meV_per_cation": {"r²SCAN+rVV10": 142.5, "r²SCAN": 125.9, "PBEsol": 159.5, "LDA": 198.1, "one-shot HSE06": 108.6}, "coverage": "7.40 × (H2O taken up) per nm²", "energy_of_the_change_from_the_bare_film_eV": {"for": "each (H2O taken up)", "r²SCAN+rVV10": -1.203, "r²SCAN": -1.06, "PBEsol": -0.989, "LDA": -1.372, "one-shot HSE06": -0.938, "methods_agree_on_the_sign": "yes"}}, "r²SCAN+rVV10_stress": {"about": "The film's stress beyond its crystal's, as the mean of its two faces. It's positive where a face would shrink, and x is along the cell's first axis.", "surface_stress_N_per_m": {"xx": 5.31, "yy": -0.92, "xy": -3.06}}, "levels_eV": {"the_top's_vacuum_over_the_bottom's": {"r²SCAN+rVV10": 0.0, "r²SCAN": 0.0, "PBEsol": 0.0, "LDA": 0.0}, "about_the_edges": "Against the vacuum beside each face. The film's own edges are its last filled and first empty levels, wherever in the film they lie. The crystal's edges are those of the bulk, placed by the mean potential at the middle layers' cations, so they leave out surface states and confinement.", "the_film's_own_edges": {"r²SCAN+rVV10": {"top": {"ionisation_energy": 6.53, "electron_affinity": 1.69}, "bottom": {"ionisation_energy": 6.53, "electron_affinity": 1.69}, "gap": 4.85}, "one-shot HSE06": {"top": {"ionisation_energy": 7.27, "electron_affinity": 1.2}, "bottom": {"ionisation_energy": 7.27, "electron_affinity": 1.2}, "gap": 6.07}}, "the_crystal's_edges": {"r²SCAN+rVV10": {"top": {"ionisation_energy": 6.62, "electron_affinity": 1.59}, "bottom": {"ionisation_energy": 6.62, "electron_affinity": 1.59}, "gap": 5.02}, "one-shot HSE06": {"top": {"ionisation_energy": 7.36, "electron_affinity": 1.09}, "bottom": {"ionisation_energy": 7.36, "electron_affinity": 1.09}, "gap": 6.28}}}, "r²SCAN+rVV10_structure": {"about": "Coordinations are Hoppe's effective ones, with their weighted bond lengths. An anion's charge is Bader's, with its hydrogens'. A face's anions are those down to 1.2 Å under its outer layer of cations.", "space_group_within_0.05_A": "P-1", "its_cut_leaves_two_like_faces": true, "the_crystal": {"coordination": 5.7, "bond_A": 2.096, "bader_charge_e": 2.69, "anions": ["8 O on 3 cations at 2.11 Å, -1.34 e"]}, "layers_of_cations_from_the_top": {"coordination": [5.9, 6.0, 5.6, 5.7, 5.7, 5.6, 6.0, 5.9], "bond_A": [2.116, 2.122, 2.105, 2.107, 2.107, 2.105, 2.122, 2.117], "bader_charge_e": [2.68, 2.69, 2.68, 2.68, 2.68, 2.68, 2.69, 2.68]}, "spacings_between_them_A": [1.544, 2.001, 1.595, 1.992, 1.594, 2.003, 1.544], "their_changes_from_the_crystal's_percent": [-14.5, 10.9, -11.6, 10.4, -11.7, 11.0, -14.5], "each_face's_anions_and_any_foreign_ones_inside": {"top": ["2 O on 3 cations at 2.11 Å, -1.31 e", "2 OH on 1 cation at 2.09 Å, -0.70 e", "1 OH on 2 cations at 2.21 Å, -0.72 e", "1 OH on 3 cations at 2.31 Å, -0.70 e", "1 OH2 on 1 cation at 2.39 Å, -0.00 e"], "bottom": ["2 O on 3 cations at 2.11 Å, -1.31 e", "2 OH on 1 cation at 2.09 Å, -0.70 e", "1 OH on 2 cations at 2.21 Å, -0.71 e", "1 OH on 3 cations at 2.31 Å, -0.70 e", "1 OH2 on 1 cation at 2.39 Å, -0.00 e"]}, "cell_A": [[5.615, 0.0, 0.0], [0.0, 7.222, 0.0], [0.0, 0.0, 31.6]], "fractional_positions": {"H": "0.8426 0.4560 0.7781; 0.7063 0.7967 0.7598; 0.1124 0.7835 0.7569; 0.3279 0.9189 0.7502; 0.4874 0.2338 0.7329; 0.5061 0.7311 0.7148; 0.4945 0.4478 0.2851; 0.5129 0.9452 0.2671; 0.6734 0.2606 0.2498; 0.8890 0.3962 0.2431; 0.2944 0.3818 0.2401; 0.1567 0.7222 0.2219", "O": "0.8460 0.5436 0.7552; 0.1516 0.9121 0.7509; 0.6451 0.9031 0.7442; 0.5757 0.2351 0.7068; 0.0596 0.2454 0.6994; 0.4770 0.6354 0.6933; 0.9608 0.7226 0.6832; 0.1739 0.9839 0.6509; 0.6624 0.0100 0.6452; 0.6408 0.4161 0.6361; 0.1256 0.4533 0.6346; 0.4861 0.7349 0.5903; 0.9847 0.7460 0.5898; 0.4144 0.1649 0.5843; 0.9170 0.2083 0.5742; 0.1232 0.4780 0.5380; 0.6168 0.5055 0.5304; 0.5770 0.9377 0.5236; 0.0765 0.9432 0.5212; 0.9244 0.2354 0.4788; 0.4239 0.2408 0.4764; 0.3838 0.6730 0.4696; 0.8773 0.7006 0.4619; 0.0839 0.9702 0.4259; 0.5864 0.0139 0.4157; 0.0157 0.4326 0.4102; 0.5145 0.4437 0.4097; 0.8750 0.7257 0.3654; 0.3599 0.7624 0.3639; 0.3373 0.1683 0.3549; 0.8257 0.1952 0.3489; 0.0401 0.4562 0.3169; 0.5237 0.5436 0.3067; 0.9407 0.9333 0.3005; 0.4245 0.9436 0.2932; 0.3558 0.2756 0.2558; 0.8496 0.2675 0.2490; 0.1534 0.6347 0.2448", "Zr": "0.8771 0.9990 0.6966; 0.8345 0.4693 0.6918; 0.3528 0.2266 0.6484; 0.2671 0.7159 0.6423; 0.8252 0.4852 0.5820; 0.7434 0.9688 0.5819; 0.3024 0.7199 0.5321; 0.2222 0.2025 0.5309; 0.7785 0.9761 0.4690; 0.6982 0.4587 0.4679; 0.2572 0.2099 0.4181; 0.1754 0.6933 0.4180; 0.7332 0.4632 0.3577; 0.6474 0.9522 0.3516; 0.1659 0.7095 0.3082; 0.1232 0.1798 0.3034"}}, "notes_on_the_results": {"doubts": ["ZrO2's free Pbcn crystal isn't quite a minimum in r²SCAN+rVV10. ", "The bare film leaves this phase, so the energy of the change from it includes that, and is only rough. "]}, "run_times": ["a crystal's r²SCAN+rVV10 relaxation in VASP, with steps from PET-MAD, 10 runs (12 to 24 atoms): 274 to 1,537 s each on 16 vCPUs (AMD EPYC, Intel Xeon).", "a search of the faces with the learned potential PET-MAD, 8 runs (48 to 66 atoms): 180 to 971 s each on 16 vCPUs (AMD EPYC, Intel Xeon).", "a film's r²SCAN+rVV10 relaxation in VASP, with steps from PET-MAD, 12 runs (48 to 66 atoms): 427 to 2,192 s each on 16 vCPUs (AMD EPYC, Intel Xeon).", "relaxations with the learned potential PET-MAD, 6 runs (48 to 66 atoms): 37 to 190 s each on 8 vCPUs (AMD EPYC, Intel Xeon).", "a film's single points in VASP, in r²SCAN+rVV10, r²SCAN, PBEsol and the LDA, with Bader's charges by critic2, 2 runs (48 to 66 atoms): 648 to 1,220 s each on 16 vCPUs (AMD EPYC, Intel Xeon).", "a film's one-shot HSE06 single point in VASP, after one in r²SCAN+rVV10, 2 runs (48 to 66 atoms): 820 to 1,404 s each on 16 vCPUs (AMD EPYC).", "a crystal's single points in VASP, in r²SCAN+rVV10, r²SCAN, PBEsol and the LDA, with Bader's charges by critic2 (12 atoms): 175 s on 8 vCPUs (Intel Xeon).", "a crystal's one-shot HSE06 single point in VASP, after one in r²SCAN+rVV10, 3 runs (12 atoms): 156 to 199 s each on 8 vCPUs (AMD EPYC, Intel Xeon).", "a crystal's single points in VASP, in r²SCAN+rVV10, r²SCAN, PBEsol and the LDA, with Bader's charges by critic2, 2 runs (12 atoms): 179 to 256 s each on 16 vCPUs (AMD EPYC).", "a film's HSE06 single point in VASP, after one in r²SCAN+rVV10 (48 atoms): 7,209 s on 32 vCPUs (AMD EPYC).", "a crystal's HSE06 single point in VASP, after one in r²SCAN+rVV10 (12 atoms): 930 s on 32 vCPUs (Intel Xeon).", "a crystal's r²SCAN+rVV10 relaxation in VASP, with steps from PET-MAD, 2 runs (12 atoms): 330 to 446 s each on 8 vCPUs (Intel Xeon).", "a molecule's r²SCAN+rVV10 relaxation in VASP, and its single points in the other functionals (3 atoms): 457 s on 16 vCPUs (AMD EPYC)."]}